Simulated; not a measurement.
{"formula": "Ag4CdSi2S7", "space_group": "Cc", "property": "point defect", "of": {"defect": "S vacancy", "site": ["S", "4a", 0.4312, 0.2795, 0.9381]}, "method": {"name": "HSE06 supercell at one k-point, with the atoms held where r²SCAN left them after a search in PBEsol, and corrected for its size", "program": "VASP 6.6.1, with our DFT code for the band gap and the permittivities, and pydefect 0.10.1 for the correction", "known_error": "Seven anion vacancies' levels were 0.5 eV from measured ones on average."}, "notes": ["Only the nearest neighbours are listed, so longer bonds may be left out.", "The remaining notes are on the crystal's structure and ground state.", "r²SCAN puts Cu's and Ag's filled d levels too high, so such a compound's gap is typically 0.6 to 1.1 eV too narrow, and can close."], "caution": "Some of these results are doubtful; see the notes after them.", "values": {"host_band_gap_eV": 2.38, "stable_charges": null, "transition_levels": [{"charges": "+2/0", "above_valence_band_eV": null, "below_conduction_band_eV": null}, {"charges": "0/-1", "above_valence_band_eV": null, "below_conduction_band_eV": null}, {"charges": "-1/-2", "above_valence_band_eV": null, "below_conduction_band_eV": null}]}, "structure": {"cell": {"a": 17.219, "b": 6.712, "c": 10.566, "beta": 93.35}, "sites": [["Ag", "4a", 0, 0.1034, 0], ["Ag", "4a", 0.0675, 0.2875, 0.3618], ["Ag", "4a", 0.219, 0.3033, 0.077], ["Ag", "4a", 0.2705, 0.1688, 0.46], ["Cd", "4a", 0.426, 0.1659, 0.1719], ["Si", "4a", 0.1362, 0.1856, 0.7157], ["Si", "4a", 0.3457, 0.3276, 0.7883], ["S", "4a", 0.0475, 0.3237, 0.8185], ["S", "4a", 0.1088, 0.1121, 0.1717], ["S", "4a", 0.1591, 0.3472, 0.5535], ["S", "4a", 0.2416, 0.1769, 0.8528], ["S", "4a", 0.3173, 0.3661, 0.2633], ["S", "4a", 0.3861, 0.1952, 0.6218], ["S", "4a", 0.4312, 0.2795, 0.9381]], "relaxed_in": "r²SCAN", "starting_structure": "a guess, made by putting other elements into another crystal's structure, and relaxing or resizing it with learned potentials"}, "ground_state": {"method": "r²SCAN", "program": "our DFT code", "energy_above_hull_meV_per_atom": 5, "magnetic_order": "none"}, "notes_on_the_results": {"notes": ["Charges from +2 to −2 were calculated, in a supercell of 84 atoms whose images lie 10.6 Å apart. There, at one mean-value k-point, away from Γ, VASP relaxed 13 defect structures with PBEsol, and then, with r²SCAN, the best at each charge that the defect held. A relaxation stops, often at its first step in the second functional, once it is predicted to gain under 4 meV more in the first or 8 meV in the second, and that gain is counted. One that runs out of steps may have up to 50 meV left. The size correction (after Kumagai and Oba) uses a static permittivity of 9.4 to 9.5 by axis. Of three sites it is on the one that is lowest at a charge of +2, by 0.29 and 1.04 eV in PBEsol. Its other charges were started only there, and on another site its levels may differ. Of the seven sites that S has, only three were calculated.", "VASP then ran HSE06 on four of the defect's structures and on the perfect cell, with the atoms held. Those are the states that were stable in r²SCAN or might become so, and the hybrid hasn't tested any other charge. The valence-band top is the perfect cell's highest level, moved by r²SCAN's step from its k-point to the true top, and the gap of 2.4 eV is HSE06's by our DFT code.", "As the Fermi level rises through the gap, the defect's charge seems to go from +2 to 0, then −1, then −2. (+2/0) isn't settled: at a charge of +1, not every starting structure settled in the search for a distortion that traps its electron. Whatever that state's energy, the charges +2 and 0 cross 1.00 eV above the valence-band top and 1.38 eV below the conduction-band bottom. The charge of 0 may not be stable at all, since the state at a charge of +1 may lie lower. (0/−1) isn't settled, and came out 1.90 eV above the valence-band top and 0.48 eV below the conduction-band bottom. (−1/−2) isn't settled, and came out 2.31 eV above the valence-band top and 0.07 eV below the conduction-band bottom.", "Counting from the valence-band top, the study from r²SCAN's energies, in the same gap, has (+2/0) unsettled at 0.83 eV; (0/−1) at 1.89 eV; (−1/−2) at 2.30 eV.", "At a charge of +2, one Si atom nearby moves 1.3 Å away from the site, and then has 4 S at 2.09 to 2.19 Å. At a charge of 0, one Ag atom nearby moves 1.3 Å towards the site, and then has 1 Si at 2.57 Å, 2 S at 2.77 to 2.80 Å, 1 Cd at 2.81 Å and 1 Ag at 2.88 Å. At a charge of −1, with one unpaired electron and 61% of the atoms' spin on one Cd, one Si and two Ag, one Ag atom nearby moves 1.2 Å towards the site, and then has 1 Si at 2.58 Å, 3 S at 2.72 to 3.08 Å, 1 Ag at 2.78 Å and 1 Cd at 2.79 Å. At a charge of −2, one Ag atom nearby moves 1.3 Å towards the site, and then has 1 Si at 2.53 Å, 1 S at 2.68 Å, 1 Cd at 2.74 Å and 1 Ag at 2.76 Å.", "That near the conduction-band bottom, and at so high a charge, (−1/−2) may not lie in the gap at all, given the error of the correction for the cell's size. Not every starting structure settled in the search for a distortion that traps an electron at a charge of +2, so a lower state at a charge of +1 may have been missed.", "The study in r²SCAN has these doubts, which the hybrid hasn't tested. A separate search, for the crystal's doping limits, found this defect lower, with a formation energy at the valence-band top of 5.64 eV at a charge of −2, though perhaps on another site. So a stable charge or a level may be missing or wrong here."]}, "run_times": {"this_property": ["Our DFT code, r²SCAN single point (28 atoms, 24 k-points): 44 s on 4 vCPUs (AMD EPYC).", "Our DFT code, HSE06 single point with band energies (28 atoms, 30 k-points, bands at 2 k-points): 7.4 min on 32 vCPUs (AMD EPYC).", "Our DFT code, r²SCAN single point with band energies (28 atoms, 36 k-points, bands at 4 k-points): 16 s on 16 vCPUs (AMD EPYC).", "Our DFT code, r²SCAN DFPT Γ-point phonons, permittivity and Born charges with their ground state (28 atoms, 24 k-points, further k-points of its own for the field's response): 5.5 min on 16 vCPUs (AMD EPYC).", "pydefect, finite-size charge corrections, 23 runs: 2 to 5 s each on 4 vCPUs, summing to 61 s.", "Its runs, timed or not, include those on the perfect crystal, and the semilocal search for the defect's structures."]}}